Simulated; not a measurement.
{"formula": "RbCaTaS4", "space_group": "P2_1/m", "property": "refractive index and optical absorption", "method": {"name": "r²SCAN+rVV10 by independent particles, moved to HSE06's gap, without excitons, local fields, phonons or spin–orbit coupling", "program": "dft", "known_error": "In our tests on 54 crystals with direct gaps over 1.2 eV, it missed the refractive index measured below the gap by 3% on average, while Abbe numbers were about a quarter too high, and absorption near the edge was often only half the measured."}, "notes": ["The onsets share the error of HSE06's gap. In our tests on 150 semiconductors to which it gave 1 to 4 eV, HSE06 missed the measured gap by 0.3 eV on average, and was up to about 1 eV too narrow in ionic ones.", "Coordinates of k are in the reciprocal axes of the conventional cell.", "The remaining notes are on the crystal's structure and ground state.", "The gap in r²SCAN+rVV10 is typically 20 to 30% too narrow, by our tests."], "structure": {"cell": {"a": 6.726, "b": 6.86, "c": 8.948, "beta": 107.96}, "sites": [["Rb", "2e", 0.2367, 0.25, 0.4389], ["Ca", "2e", 0.2757, 0.25, 0.9504], ["Ta", "2e", 0.7232, 0.25, 0.8264], ["S", "2e", 0.9228, 0.25, 0.6633], ["S", "2e", 0.9312, 0.25, 0.0772], ["S", "4f", 0.5012, 0.0067, 0.2131]], "relaxed_in": "r²SCAN+rVV10", "starting_structure": "a calculated one from the Alexandria database"}, "values": {"refractive_index_at_long_wavelengths": 2.16, "electronic_permittivity": 4.66, "refractive_index_at_589_nm": 2.27, "refractive_index_at_589_nm_by_polarisation": {"nearly perpendicular to the ab plane": 2.23, "along b": 2.27, "at 7° from a": 2.32}, "birefringence_at_long_wavelengths": 0.075, "birefringence_at_589_nm": 0.094, "abbe_number": 13, "onset_of_direct_absorption_at_1_per_μm_eV": 3.68, "onset_above_band_gap_eV": 0.31, "onset_of_direct_absorption_at_10_per_μm_eV": 3.82, "direct_absorption_at_589_nm_per_μm": 0, "efficiency_of_an_ideal_solar_cell_0.5_μm_thick_by_direct_absorption_percent": 0.8}, "ground_state": {"method": "r²SCAN+rVV10", "program": "dft", "energy_above_hull_meV_per_atom": 32, "magnetic_order": "none"}, "notes_on_the_results": {"notes": ["Every transition is moved up by 0.63 eV, which makes the least direct gap 3.43 eV, as in HSE06. The band gap in HSE06 is 3.38 eV, and without phonons nothing is absorbed between the two.", "The transition across r²SCAN+rVV10's least direct gap, at a point near k = (0.14, 0, 0.04), is weak: its Kane energy 2|p|²/m is 0.04 eV, as a mean over polarisations. The first transition at that point whose mean Kane energy is 1 eV or more lies 0.42 eV higher.", "Some polarisation reaches 1 per μm at 3.60 eV, and at 3.94 eV all of them do, a spread of 0.34 eV. The first polarisation lies along b and the last at 53° from a, 90° apart.", "Up to 10 eV, the mean ε₂, smoothed by 0.1 eV, has peaks of 6.9 at 4.5 eV and 5.6 at 7.4 eV."]}, "run_times": {"this_property": ["HSE06 single point with band energies (14 atoms, 24 k-points, bands at 6 k-points): 12 s on 16 vCPUs (AMD EPYC).", "r²SCAN+rVV10 single point with independent-particle optics (14 atoms, 48 k-points, 24-point k-mesh for the optics, 146 bands, k·p interpolation between the k-points): 96 s on 4 vCPUs (Intel Xeon).", "r²SCAN+rVV10 single point with independent-particle optics (14 atoms, 48 k-points, 1 k-point for the optics, 50 empty bands): 43 s on 4 vCPUs (Intel Xeon).", "Together these used 12 vCPU-minutes."]}}